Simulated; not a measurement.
{"formula": "RuO4", "space_group": "P-43n", "property": "spin–orbit splittings at the band edges", "method": {"name": "r²SCAN with spin–orbit coupling", "program": "dft", "known_error": "In our tests on 11 semiconductors with no atom heavier than tellurium, r²SCAN's split-off energies were typically 5% under the measured ones (in Carrier and Wei, arXiv:cond-mat/0403409), while its gaps are usually too narrow, and its spin splittings have had only one test against measurement (Sakano et al., arXiv:1205.3005)."}, "notes": ["The bands, and so the gap, were made self-consistent with spin–orbit coupling, with no atom moved.", "The remaining notes are on the crystal's structure and ground state.", "In a crystal of molecules, the gap in r²SCAN+rVV10 was typically 35 to 45% narrower than by G₀W₀ in our tests."], "structure": {"cell": {"a": 8.308}, "sites": [["Ru", "2a", 0, 0, 0], ["Ru", "6c", 0.25, 0.5, 0], ["O", "8e", 0.117, 0.117, 0.117], ["O", "24i", 0.1164, 0.3664, 0.3819]], "relaxed_in": "r²SCAN+rVV10", "starting_structure": "a calculated one from the Materials Project"}, "values": {"r²SCAN_gap_without_the_coupling_eV": 2.64, "r²SCAN_gap_with_the_coupling_eV": 2.63, "valence_top_at": "Γ", "conduction_bottom_at": "Γ", "valence_spin_splitting_meV": 0, "conduction_spin_splitting_meV": 0}, "ground_state": {"method": "r²SCAN+rVV10", "program": "dft", "energy_above_hull_meV_per_atom": 88, "magnetic_order": "none"}, "notes_on_the_results": {"notes": ["Without the coupling, the valence edge at Γ is a threefold level. With it, the second pair of levels there lies under 1 meV lower than the first, and the third 9.7 meV lower. The closest fit to one threefold level has a split-off energy of 9.7 meV. That doesn't count as a value, since without the coupling another level lies only 97 meV beyond it, and may be among those pairs.", "Without the coupling, the conduction edge isn't a threefold level that lies clear of the other bands, so it gets no split-off energy.", "Spins at the valence edge: the band's two branches lie within 1 meV of each other. At Γ the level is fourfold, or nearly, so no one linear coefficient describes it.", "Spins at the conduction edge: the band's two branches lie within 1 meV of each other. At Γ the level is fourfold, or nearly, so no one linear coefficient describes it."]}, "run_times": {"this_property": ["r²SCAN single point (40 atoms, 3×3×3 k-mesh): 3 s on one H100 GPU.", "r²SCAN single point (40 atoms, 5×5×5 k-mesh): 23 s on 4 vCPUs (AMD EPYC 9R45).", "r²SCAN single point with band energies (40 atoms, 3×3×3 k-mesh, bands at 26 k-points): 14 s on 16 vCPUs (AMD EPYC).", "r²SCAN single point with band energies (40 atoms, 3×3×3 k-mesh, bands at 3 k-points): 13 s on 4 vCPUs (AMD EPYC 9R45).", "r²SCAN+SOC single point with band energies (40 atoms, 3×3×3 k-mesh, with a search for the band edges over many further k-points): 64 s on 16 vCPUs (AMD EPYC).", "Together these used 23 vCPU-minutes and 3 s of an H100."]}}